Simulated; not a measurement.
{"formula": "SrN2", "space_group": "I4/mmm", "property": "surface energy and work function", "of": {"face": "(0 0 1)", "termination": "N, with Sr at 0.63 Å beneath it as cut"}, "method": {"name": "r²SCAN on a slab", "program": "dft", "known_error": "In our r²SCAN tests on four faces of Fe and Ni, work functions were 0.25 to 1.0 eV too low, and Fe's mean surface energy matched measurement; other magnets' are untested."}, "notes": ["The slab was started in the crystal's magnetic order, and no other was tried at the face.", "The surface stress is rough: in our test on one face of a metal, it went from 0.8 to 1.9 N/m with the mesh and the thickness.", "The cut breaks 13.6 Sr–N (2.52 Å) bonds per nm², for the two new faces together.", "The slab is bare and stoichiometric. A learned potential (PET-OMat) chose its cut and starting positions, from which r²SCAN relaxed it. A reconstruction may have been missed, and no other thickness was tried.", "The remaining notes are on the crystal's structure and ground state.", "The measured crystal that matches it was made under high pressure, and may be only metastable at normal pressure.", "r²SCAN makes azides too stable beside N₂. So an azide can seem stable though the real one would release energy by giving off N₂."], "caution": "Some of these results are doubtful; see the notes after them.", "values": {"surface_energy_J_per_m2": 0.62, "work_function_eV": null, "tensile_surface_stress_averaged_over_directions_N_per_m": 1.1, "outer_atoms_move_out_from_slab_middle_A": {"N": -0.03}}, "structure": {"cell": {"a": 3.832, "c": 6.302}, "sites": [["Sr", "2a", 0, 0, 0], ["N", "4e", 0, 0, 0.4001]], "relaxed_in": "r²SCAN", "starting_structure": "a measured one from the Crystallography Open Database", "slab": {"atoms": 12, "thickness_A": 12.6, "surface_cell": {"a": 3.83, "b": 3.83, "gamma": 90.0}}}, "ground_state": {"method": "r²SCAN", "program": "dft", "energy_above_hull_meV_per_atom": 0, "magnetic_order": "antiferromagnetic"}, "notes_on_the_results": {"notes": ["The crystal has next to no gap, but the slab has one of 0.25 eV, and its Fermi level is taken at the middle of that. So its levels are unreliable, and aren't given as values.", "The remaining notes are on the crystal's structure and ground state.", "Only some starts reach its moments, and DFT often gives such a metal moments that the real one lacks, so this one's may not be real.", "The ground state's bands, in r²SCAN, touch or overlap only slightly, and that functional can close a real gap."]}, "run_times": {"this_property": ["The learned potential PET-OMat, first guess at the structure, which DFT may not use (6 atoms): 10 s on 4 vCPUs (AMD EPYC).", "The learned potential PET-OMat, screening and relaxations of candidate slabs, 3 runs (at most 96 atoms): from 37 s (1 face) to 4.6 min (13 faces) on 16 vCPUs (AMD EPYC), summing to 6.7 min.", "r²SCAN relaxation in a fixed cell, 4 runs (spin-polarised, cell with vacuum): from 13 s (12 atoms, 100 k-points, 4 steps) to 5.3 min (48 atoms, 30 k-points, 7 steps) on 16 vCPUs (AMD EPYC), summing to 6.9 min.", "r²SCAN single point, 8 runs (spin-polarised): from 9 s (6 atoms, 2,475 k-points) to 5.2 min (48 atoms, 60 k-points, cell with vacuum) on 16 vCPUs (AMD EPYC), summing to 8.8 min.", "r²SCAN single point with band energies, 2 runs (spin-polarised, cell with vacuum): 21 s (12 atoms, 225 k-points, bands at 23 k-points) and 52 s (24 atoms, 90 k-points, bands at 22 k-points) on 16 vCPUs (AMD EPYC).", "Together these used 6.3 vCPU-hours.", "These runs were for 4 cuts of its faces together."]}}